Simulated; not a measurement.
{"formula": "MnGe2O6", "space_group": "P4_2/mnm", "property": "lattice thermal conductivity", "of": {"temperature_K": 300}, "method": {"name": "the phonons' Boltzmann equation with three-phonon, four-phonon and isotope scattering but none by spins, and wave-like tunnelling between branches, on forces from r²SCAN+U", "program": "The DFT code, phono3py 4.13 and FourPhonon 1.3, with our own scripts for the force constants", "known_error": "In our test of r²SCAN near 300 K on 44 crystals that are bonded in three dimensions, it lay typically 13% above single crystals' measured values and 50% above polycrystals', and one in ten was off by a factor of 2. None of those was a metal or a magnet, or held hydrogen."}, "notes": ["The conductivity is a mean over directions, for the perfect lattice as it is at 0 K, whether or not that survives to this temperature.", "The force constants were fitted to the forces in 66 randomly displaced supercells, with Born charges found by perturbation theory with PBEsol+U, on the crystal as relaxed in that, with a U of 3.9 eV on Mn.", "The forces are those of the ferromagnetic state that was calculated, at 0 K. Heat that the spins carry is left out, and so is their scattering of phonons. That scattering would lower the lattice's part, above all where the spins are disordered. In our test at 300 K, MnF₂, MnO and MnTe, and NiO and Fe₂O₃ with a U, came out at 0.7 to 1.4 times their measured conductivities, but Cr₂O₃ at 3.4 times.", "The strongest bonds set the cubic forces' share, which says little of a loosely held atom.", "The carriers' medians are weighted by the heat that each mode carries, and that of the free path needn't be the product of the other two. These medians follow whichever modes still carry the heat, so more scattering can raise them.", "Branches are counted from the lowest at each wavevector.", "The phonons' mesh has 405 wavevectors, and a listed mode's share of the heat is that of all its equivalent wavevectors together. The modes nearest Γ also stand for the longer waves that the mesh misses, so their shares, and those of the lowest frequencies, depend on the mesh.", "Tunnelling between branches is in the conductivity, and is left out of the shares of the heat and of the medians.", "The grains' walls are taken to scatter every phonon. The values by axis within one grain include tunnelling.", "The crystal is taken as perfectly ordered, and any mixing of its elements on one kind of site, as in a solid solution, would usually lower the conductivity, and greatly if their masses differ widely.", "An element's sites are numbered in the order in which the structure lists them.", "The heat capacity and the diffusivity too are the vibrations' alone.", "Wavevectors q are in the reciprocal axes of the conventional cell.", "The remaining notes are on the crystal's structure and ground state.", "In our tests on oxides, the gap in r²SCAN with a U missed measured ones by 0.5 eV on average, and was about as often too wide as too narrow.", "r²SCAN+U can choose the wrong magnetic order, or give one to a crystal that really has none."], "structure": {"cell": {"a": 4.403, "c": 8.645}, "sites": [["Mn", "2a", 0, 0, 0], ["Ge", "4e", 0, 0, 0.3334], ["O", "4f", 0.3065, 0.3065, 0], ["O", "8j", 0.3059, 0.3059, 0.3322]], "relaxed_in": "r²SCAN+U (U = 1.7 eV on Mn)", "starting_structure": "a calculated one from the Alexandria database"}, "values": {"conductivity_W_per_m_K": 37, "conductivity_by_axis_W_per_m_K": {"a": 33, "b": 33, "c": 46}, "isotopically_pure_conductivity_W_per_m_K": 39, "conductivity_in_100_nm_grains_W_per_m_K": 19, "conductivity_by_axis_within_one_100_nm_grain_W_per_m_K": {"a": 18, "b": 18, "c": 22}, "frequency_below_which_heat_is_carried_in_100_nm_grains_cm-1": {"50%": 161, "90%": 319}, "percent_of_heat_by_the_lowest_three_branches_in_100_nm_grains": 52, "lattice_thermal_diffusivity_mm2_per_s": 12, "isochoric_heat_capacity_MJ_per_m3_K": 3.03, "heat_carriers": {"median_free_path_nm": 91, "median_speed_km_per_s": 4.7, "median_lifetime_ps": 16, "percent_of_heat_capacity_that_carries_half_the_heat": 1.2}, "frequency_below_which_heat_is_carried_cm-1": {"50%": 116, "90%": 268}, "percent_of_heat_by_frequency_cm-1": {"0 to 50": 10, "50 to 100": 29, "100 to 150": 26, "150 to 200": 17, "200 to 250": 7, "250 to 300": 5, "300 to 350": 3, "over 350": 4}, "percent_of_heat_by_branch": {"1": 31, "2": 17, "3": 21, "4": 3, "5": 7, "6": 1, "7 to 54": 19}, "modes_that_carry_the_most_heat": [{"branch": 3, "at": "q = (0, 0, 1/5)", "equivalent_wavevectors": 2, "frequency_cm-1": 75, "speed_km_per_s": 9.7, "lifetime_ps": 110, "percent_of_heat": 5.6}, {"branch": 3, "at": "q = (1/9, 0, 1/5)", "equivalent_wavevectors": 8, "frequency_cm-1": 101, "speed_km_per_s": 8.9, "lifetime_ps": 31, "percent_of_heat": 5.0}, {"branch": 1, "at": "q = (1/9, 0, 0)", "equivalent_wavevectors": 4, "frequency_cm-1": 44, "speed_km_per_s": 5.1, "lifetime_ps": 120, "percent_of_heat": 3.9}, {"branch": 3, "at": "q = (1/9, 0, 0)", "equivalent_wavevectors": 4, "frequency_cm-1": 63, "speed_km_per_s": 7.3, "lifetime_ps": 40, "percent_of_heat": 2.8}, {"branch": 1, "at": "q = (1/9, 1/9, 1/5)", "equivalent_wavevectors": 8, "frequency_cm-1": 56, "speed_km_per_s": 4.4, "lifetime_ps": 72, "percent_of_heat": 2.6}, {"branch": 1, "at": "q = (1/9, 0, 1/5)", "equivalent_wavevectors": 8, "frequency_cm-1": 54, "speed_km_per_s": 4.6, "lifetime_ps": 52, "percent_of_heat": 2.3}, {"branch": 5, "at": "q = (1/9, 0, 2/5)", "equivalent_wavevectors": 8, "frequency_cm-1": 162, "speed_km_per_s": 8.7, "lifetime_ps": 16, "percent_of_heat": 1.9}, {"branch": 2, "at": "q = (0, 0, 1/5)", "equivalent_wavevectors": 2, "frequency_cm-1": 40, "speed_km_per_s": 5.2, "lifetime_ps": 120, "percent_of_heat": 1.9}], "heat_capacity_weighted_anharmonic_linewidth_percent_of_frequency": 0.8, "cubic_forces_at_classical_thermal_displacements_percent_of_harmonic": 12, "four_phonon_percent_of_heat_carrying_phonons_scattering": 3, "tunnelling_percent_of_conductivity": 1}, "ground_state": {"method": "r²SCAN+U", "program": "dft", "energy_above_hull_meV_per_atom": 0, "magnetic_order": "ferromagnetic"}, "notes_on_the_results": {"notes": ["The conductivity would be 3% higher without four-phonon scattering, and 1% higher in the relaxation-time approximation.", "Our own correction for the longest sound waves, which phono3py's mesh samples poorly, gives 14% of the conductivity.", "By the fitted force constants, the lowest optical mode at Γ is 153 cm⁻¹, moving the atoms mostly perpendicular to c, with 100% of its kinetic energy on O (67% on O2 and 33% on O1); and the lowest mode of the waves that double the cell, at Z, is 93 cm⁻¹, moving the atoms mostly perpendicular to c, with 56% of its kinetic energy on Ge, 26% on O (17% on O2) and 17% on Mn. A mode can be low because its atoms are heavy, so these shares needn't show which atom is held most loosely.", "A separate calculation of its harmonic spectrum, by frozen waves, found no imaginary mode at its own wavevectors.", "The remaining notes are on the crystal's structure and ground state.", "The gap depends on the magnetic order: on the k-points of the final runs in r²SCAN+U, an order with opposed spins at +0.8 meV per Mn has a gap about 0.4 eV wider than the given order's."]}, "run_times": {"this_property": ["Drawing of randomly displaced supercells: 2 s on 4 vCPUs (AMD EPYC).", "r²SCAN+U single point, 70 runs (spin-polarised): from 10 s (54 atoms, 12 k-points) to 95 s (90 atoms, 3×3×3 k-mesh) on 16 vCPUs (AMD EPYC), summing to 34 min.", "PBEsol+U single point, 3 runs (18 atoms, spin-polarised): from 9 s (75 k-points) to 22 s (288 k-points) on 4 vCPUs (AMD EPYC), summing to 49 s.", "PBEsol+U relaxation (18 atoms, 128 k-points, spin-polarised, 7 steps): 11 s on 16 vCPUs (AMD EPYC).", "PBEsol+U single point with band energies (18 atoms, 216 k-points, bands at 92 k-points, spin-polarised): 15 s on 16 vCPUs (AMD EPYC).", "PBEsol+U single point with band energies, 5 runs (18 atoms, 216 k-points, spin-polarised): from 19 s (bands at 11 k-points) to 20 s (bands at 12 k-points) on 4 vCPUs (AMD EPYC), summing to 96 s.", "PBEsol+U DFPT permittivity and Born charges with their ground state (18 atoms, 128 k-points, further k-points of its own for the field's response, spin-polarised): 67 s on 16 vCPUs (AMD EPYC).", "phono3py and FourPhonon, phonon Boltzmann transport with three-phonon scattering and randomly sampled four-phonon processes, after a fit of force constants to given forces (18 atoms, 405 three-phonon q-points): 2.6 min on 16 vCPUs (AMD EPYC).", "Together these used 10 vCPU-hours."]}}